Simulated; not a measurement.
{"formula": "P2Se", "space_group": "P2_1/m", "property": "refractive index and optical absorption", "method": {"name": "r²SCAN+rVV10 by independent particles, moved to HSE06's gap, without excitons, local fields, phonons or spin–orbit coupling", "program": "dft", "known_error": "In our tests on 54 crystals with direct gaps over 1.2 eV, it missed the refractive index measured below the gap by 3% on average, while Abbe numbers were about a quarter too high, and absorption near the edge was often only half the measured."}, "notes": ["Local fields would lower the index and the absorption most for light polarised perpendicular to its layers. In our tests on four layered semiconductors, that index less the one within the layers was 0.2 to 0.6 too high, so a large birefringence may be half the real one, and a small one many times too small or of the wrong sign.", "Coordinates of k are in the reciprocal axes of the conventional cell."], "caution": "The crystal's structure or ground state is in some doubt; see the notes after the results.", "structure": {"cell": {"a": 5.281, "b": 3.391, "c": 7.474, "beta": 107.5}, "sites": [["P", "2e", -0.1186, 0.25, 0.367], ["P", "2e", 0.4683, 0.25, 0.3952], ["Se", "2e", 0.189, 0.25, 0.8541]], "relaxed_in": "r²SCAN+rVV10", "starting_structure": "a calculated one from the Alexandria database"}, "values": {"refractive_index_at_long_wavelengths": 4.22, "electronic_permittivity": 17.8, "refractive_index_at_589_nm": 3.65, "refractive_index_at_589_nm_by_polarisation": {"along b": 3.2, "at 37° from c": 3.57, "at 20° from a": 4.3}, "birefringence_at_long_wavelengths": 1.61, "birefringence_at_589_nm": 1.102, "abbe_number": null, "onset_of_direct_absorption_at_1_per_μm_eV": 0.92, "onset_above_band_gap_eV": 0.28, "onset_of_direct_absorption_at_10_per_μm_eV": 1.0, "direct_absorption_at_589_nm_per_μm": 30, "efficiency_of_an_ideal_solar_cell_0.5_μm_thick_by_direct_absorption_percent": 17.3}, "ground_state": {"method": "r²SCAN+rVV10", "program": "dft", "energy_above_hull_meV_per_atom": 38, "magnetic_order": "none"}, "notes_on_the_results": {"notes": ["Every transition is moved up by 0.29 eV, which makes the least direct gap 0.87 eV, as in HSE06. The band gap in HSE06 is 0.64 eV, and without phonons nothing is absorbed between the two.", "The transition across r²SCAN+rVV10's least direct gap, at the zone-boundary point k = (0.5, 0, −0.5), is weak: its Kane energy 2|p|²/m is 1.00 eV, as a mean over polarisations. The first transition at that point whose mean Kane energy is 1 eV or more lies 2.68 eV higher.", "The polarisations' onsets lie close together: their spread, from where one reaches 1 per μm to where all do, is 0.07 eV.", "Up to 8 eV, the mean ε₂, smoothed by 0.1 eV, has peaks of 14 at 1.2 eV and 19 at 4.9 eV.", "Light of 589 nm lies above the direct gap, so the index there is the real part of a complex one, which we haven't tested and which can change fast with the wavelength. The mean index doesn't rise from 656 nm to 486, where it is 3.73 and 3.71, so it has no Abbe number.", "Sunlight (AM1.5G) offers 61.1 mA/cm² above the band gap of 0.64 eV, of which a film 500 nm thick on a mirror, with no reflection at its front, absorbs 51.8 by direct transitions. With only the radiative loss of a perfect absorber with that gap, a film's efficiency would be 17.3%.", "The onsets share the error of HSE06's gap. In our tests on 27 semiconductors to which it gave under 1 eV, HSE06 missed the measured gap by 0.2 eV on average.", "The remaining notes are on the crystal's structure and ground state.", "The crystal's relaxation moved far from the starting structure.", "In r²SCAN+rVV10, a gap as narrow as this crystal's is often half the real one, or less."]}, "run_times": {"this_property": ["HSE06 single point with band energies (6 atoms, 120 k-points, bands at 6 k-points): 14 s on 16 vCPUs (AMD EPYC).", "r²SCAN+rVV10 single point with independent-particle optics (6 atoms, 270 k-points, 51 bands, k·p interpolation between the k-points): 21 s on 4 vCPUs (AMD EPYC).", "r²SCAN+rVV10 single point with independent-particle optics (6 atoms, 270 k-points, 1 k-point for the optics, 10 empty bands): 11 s on 4 vCPUs (AMD EPYC).", "Together these used 5.9 vCPU-minutes."]}}